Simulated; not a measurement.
{"formula": "Ba(IO3)2·H2O", "space_group": "C2/c", "property": "elastic stiffness", "method": {"name": "r²SCAN, from the stresses under small strains with the atoms relaxed, at 0 K", "program": "dft", "known_error": "In our tests of r²SCAN on semiconductors and insulators without moments, the bulk modulus was typically 6% from the measured one (167 crystals), and the shear modulus 4%, mostly too high (57)."}, "notes": ["The values leave out spin–orbit coupling.", "The remaining notes are on the crystal's structure and ground state.", "The gap in r²SCAN is typically 20 to 30% too narrow, by our tests."], "caution": "Some of these results are doubtful; see the notes after them.", "structure": {"cell": {"a": 13.22, "b": 8.024, "c": 9.031, "beta": 131.3}, "sites": [["Ba", "4e", 0, 0.14, 0.25], ["H", "8f", 0.033, 0.2647, 0.8625], ["I", "8f", 0.1861, 0.4641, 0.6961], ["O", "4e", 0, 0.8045, 0.25], ["O", "8f", 0.0871, 0.3444, 0.0926], ["O", "8f", 0.1467, 0.0493, 0.6335], ["O", "8f", 0.1847, 0.4076, 0.5007]], "relaxed_in": "r²SCAN", "starting_structure": "a measured one from the Crystallography Open Database"}, "values": {"bulk_modulus_GPa": null, "shear_modulus_GPa": null, "young_modulus_GPa": null, "poisson_ratio": null, "elastically_stable": null, "elastic_constants_GPa": null, "density_g_per_cm3": 4.66}, "measured": ["Measured: density 4.657 g/cm³ (monoclinic, 291 K).", "Measured: density 4.657 g/cm³."], "ground_state": {"method": "r²SCAN", "program": "dft", "energy_above_hull_meV_per_atom": 0, "magnetic_order": "none"}, "notes_on_the_results": {"notes": ["A strain of about 1% moves atoms by up to 0.27 Å, too far for the stresses to be taken as linear in it, so there are no reliable elastic constants. The crystal is very soft along that motion, or unstable. Atoms of the site O1, counting that element's sites in the structure's order, move furthest, one of them roughly along [101], under the strain ε₂ = −1%, ε₄ = +1.5% (x along a and y in the plane of a and b).", "A linear fit to the stresses all the same gives, in GPa, C₁₁ = 56.6, C₁₂ = 20.3, C₁₃ = 19.2, C₂₂ = 45.5, C₂₃ = 26.8, C₃₃ = 91.3, C₄₄ = 11.3, C₅₅ = 12.7, C₆₆ = −0.7, C₁₅ = 1.6, C₂₅ = −4.8, C₃₅ = 2.8, C₄₆ = 6.5 (atoms relaxed under strains of about 1%, x along a and y in the plane of a and b). By those the crystal would be mechanically unstable, but such a fit can't show that it is. These numbers may be far off, and don't count as results."]}, "run_times": {"this_property": ["r²SCAN relaxation in a fixed cell for the elastic constants, 8 runs (24 atoms, 60 k-points): from 22 s (7 steps) to 47 s (9 steps) on 16 vCPUs (AMD EPYC), summing to 4.5 min."]}}